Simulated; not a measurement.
{"formula": "Mn3Ir", "space_group": "Pm-3m", "property": "vacancy", "of": {"defect": "Ir vacancy", "charge": 0}, "method": {"name": "r²SCAN supercell, relaxed in a fixed cell", "program": "dft", "known_error": "In 25 pure metals the vacancy's energy was 0.3 eV from the measured one on average and up to 1.1 eV off; no alloy or metallic compound was checked, and of magnetic compounds only two oxides, whose O vacancies were 0.3 and 0.9 eV too high."}, "notes": ["It is in a ferrimagnetic supercell of 64 atoms that repeats every 10.7 Å.", "In the compound the chemical potential of Ir is at most its element's, and wherever it is lower, the vacancy costs less by as much.", "The values leave out spin–orbit coupling.", "The remaining notes are on the crystal's structure and ground state.", "r²SCAN can give a metal moments that are too large, or that the real one lacks, and can choose the wrong order.", "r²SCAN's large moments on Mn made several metals' volumes over 5% too large in our tests."], "caution": "The crystal's structure or ground state is in some doubt; see the notes after the results.", "structure": {"cell": {"a": 3.817}, "sites": [["Mn", "3c", 0, 0.5, 0.5], ["Ir", "1a", 0, 0, 0]], "relaxed_in": "r²SCAN", "starting_structure": "a calculated one from the Alexandria database"}, "values": {"formation_energy_with_its_atom_put_in_its_element_eV": 2.99, "the_same_with_no_atom_moved_eV": 3.03, "element_as": "fcc Ir (space group Fm-3m)", "change_of_net_moment_muB": 0.2}, "ground_state": {"method": "r²SCAN", "program": "dft", "energy_above_hull_meV_per_atom": 0, "magnetic_order": "ferrimagnetic"}, "notes_on_the_results": {"notes": ["Relaxing moves the nearest atoms: 12 Mn by 0.01 Å outwards on average.", "A learned potential (PET-OMat) gave DFT its first guess, and found no other low minimum by pushing the atoms around this vacancy.", "The remaining notes are on the crystal's structure and ground state.", "A non-collinear magnetic order, of which none was calculated, is likely to be lower.", "In its magnetic order, a distortion strains the crystal by up to 2.3%, which is averaged out in the structure that is given."]}, "run_times": {"this_property": ["The learned potential PET-OMat, relaxations of a supercell with a vacancy (63 atoms, 1 defect position): 26 s on 16 vCPUs (Intel Xeon).", "r²SCAN relaxation in a fixed cell, 2 runs (16 k-points, spin-polarised, 4 steps): 5.9 min (63 atoms) and 6.2 min (64 atoms) on 16 vCPUs (AMD EPYC).", "r²SCAN single point, 2 runs (4 atoms, spin-polarised): 8 s (256 k-points) and 45 s (3,072 k-points) on 4 vCPUs (AMD EPYC).", "r²SCAN single point, 2 runs (63 atoms, spin-polarised): 88 s (16 k-points) and 18 min (192 k-points) on 16 vCPUs.", "Together these used 8.5 vCPU-hours.", "Its runs, timed or not, include those on the perfect crystal, but not any shared ones behind its element's energy."]}}